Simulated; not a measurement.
{"formula": "Ca4NS", "space_group": "P2/m", "property": "electric field gradients and quadrupole couplings", "method": {"name": "r²SCAN+rVV10", "program": "dft", "known_error": "In our tests on 74 crystals, 83 quadrupole couplings of various elements lay typically 10% from the measured ones, and within 25% four times in five, though small ones can be far off."}, "notes": ["The gradients are for atoms at rest. Vzz is the tensor's principal value of largest size. A coupling is the size of eQVzz/h, for the isotope's tabulated quadrupole moment Q (Stone, IAEA, INDC(NDS)-0833, 2021). A site's number counts its element's sites in the structure's order."], "caution": "Some of these results are doubtful; see the notes after them.", "structure": {"cell": {"a": 6.394, "b": 3.743, "c": 6.718, "beta": 91.41}, "sites": [["Ca", "2m", 0.2313, 0, 0.2947], ["Ca", "2n", 0.2116, 0.5, 0.8629], ["N", "1a", 0, 0, 0], ["S", "1f", 0, 0.5, 0.5]], "relaxed_in": "r²SCAN+rVV10", "starting_structure": "a calculated one from the Alexandria database"}, "values": {"sites": {"Ca1": {"Vzz_1e21_V_per_m2": 2.43, "asymmetry": 0.7, "isotope": "43Ca", "quadrupole_coupling_size_MHz": 2.4, "highest_NQR_line_MHz": 0.487}, "Ca2": {"Vzz_1e21_V_per_m2": 2.09, "asymmetry": 0.32, "isotope": "43Ca", "quadrupole_coupling_size_MHz": 2.06, "highest_NQR_line_MHz": 0.438}, "N": {"Vzz_1e21_V_per_m2": -0.24, "asymmetry": 0.24, "Vzz_axis": "at 15° to its shortest bond (to Ca)", "isotope": "14N", "quadrupole_coupling_size_MHz": 0.119, "highest_NQR_line_MHz": 0.096}, "S": {"Vzz_1e21_V_per_m2": 1.45, "asymmetry": 0.71, "isotope": "33S", "quadrupole_coupling_size_MHz": 2.43, "highest_NQR_line_MHz": 1.31}}}, "ground_state": {"method": "r²SCAN+rVV10", "program": "dft", "energy_above_hull_meV_per_atom": 88, "magnetic_order": "none"}, "notes_on_the_results": {"notes": ["By Löwdin's projections, N's p orbital along the axis of Vzz holds 1.46 electrons, and the two across it 1.46 each on average. These counts move charge from anions to cations, so they compare only between sites with like neighbours, and to about 0.03 electron. In our tests an imbalance of under 0.2 electron followed the gradient poorly.", "At Ca1, Ca2 and S, a coarser mesh of k-points may change the gradient by up to a quarter, or by 0.04 × 10²¹ V/m² where it is small.", "The remaining notes are on the crystal's structure and ground state.", "No moments are counted, by the atomic spheres and the net moment, but the run that gives the ground state's energy is spin-polarised, which the real crystal may not be. Its spin density's absolute value adds up to 0.14 μB per atom. Other results here may be for a state without spin."]}, "run_times": {"this_property": ["r²SCAN+rVV10 single point with electric field gradients, 2 runs (6 atoms): 9 s (1,176 k-points) and 14 s (2,430 k-points) on 16 vCPUs (AMD EPYC).", "r²SCAN+rVV10 single point (6 atoms, 560 k-points, spin-polarised): 35 s on 16 vCPUs (AMD EPYC).", "Together these used 15 vCPU-minutes."]}}